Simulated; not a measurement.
{"formula": "Cr5Si3", "space_group": "I4/mcm", "property": "relaxed structure and ground state", "method": {"name": "optB86b-vdW", "program": "VASP 6.6.1", "in_general": "The crystal is relaxed with density functional theory in VASP, a plane-wave PAW code, using optB86b-vdW, a nonlocal van der Waals functional, with spin. DFT starts from a learned potential's guess (PET-MAD or PET-OMat) where that lies near the starting structure, and from the starting structure too where the guess goes far. A few collinear magnetic orders are tried wherever a moment survives, and the relaxation keeps the starting symmetry unless such an order lowers it. All this is at 0 K, for perfectly ordered crystals, without zero-point energy, spin–orbit coupling or a Hubbard U. VASP gives the energies, forces and stresses, and our own optimiser moves the atoms and the cell, with the stress corrected for the finite cutoff."}, "structure": {"cell": {"a": 9.037, "c": 4.557}, "sites": [["Cr", "4b", 0, 0.5, 0.25], ["Cr", "16k", 0.0762, 0.2287, 0], ["Si", "4a", 0, 0, 0.25], ["Si", "8h", 0.1674, 0.6674, 0]], "relaxed_in": "optB86b-vdW", "starting_structure": "a measured one from the Crystallography Open Database", "before_relaxation": {"space_group": "I4/mcm", "cell": {"a": 9.17, "c": 4.636}, "sites": [["Cr", "4b", 0, 0.5, 0.25], ["Cr", "16k", 0.075, 0.224, 0], ["Si", "4a", 0, 0, 0.25], ["Si", "8h", 0.165, 0.665, 0]]}}, "values": {"volume_Å3_per_atom": 11.63, "density_g_per_cm3": 6.14, "formation_energy_eV_per_atom": -0.285, "band_gap_eV": 0.0, "magnetic_order": "none"}, "measured": ["Measured at an unlisted temperature: a = 9.170 Å and c = 4.636 Å (Dauben et al., Journal of Physical Chemistry 60, 443, 1956; COD 1527284). The relaxed volume is 4.5% smaller. In the measured cell, the relaxed fractional coordinates put every atom within 0.05 Å of its measured place."], "notes_on_the_results": {"notes": ["Relaxed Cr₅Si₃: space group I4/mcm, 16 atoms in the primitive cell, 11.63 Å³ per atom, 6.14 g/cm³", "Neighbours: Cr1 has 10 Cr (2 at 2.28 and 8 at 2.79 Å) and 4 Si at 2.42 Å. Cr2 has 6 Si at 2.38 to 2.60 Å and 9 Cr at 2.49 to 3.08 Å. Si1 has 2 Si at 2.28 Å and 8 Cr at 2.46 Å. Si2 has 10 Cr at 2.38 to 2.60 Å.", "Formation energy: −0.285 eV per atom, from antiferromagnetic bcc Cr (space group Im-3m) and Si (space group Fd-3m).", "Magnetism: no moments. No lower state came from starting with parallel or opposed spins.", "Band gap (optB86b-vdW): none, so it is a metal. The density of states at the Fermi level, averaged over about 0.1 eV, is 0.87 per eV per atom."]}, "run_times": {"this_calculation": ["VASP, optB86b-vdW single point, 27 runs: from 69 s (16 atoms, 160 k-points, light settings) to 18 min (32 atoms, 80 k-points, spin-polarised, light settings) on 32 vCPUs, summing to 2.9 h.", "The learned potential PET-OMat, finite-difference Hessian to precondition DFT's relaxation, 6 runs (16 atoms): 7 to 20 s each on 4 vCPUs (AMD EPYC), summing to 75 s.", "VASP, optB86b-vdW relaxation, 6 runs (16 atoms, 160 k-points): from 4.0 min (3 steps) to 33 min (spin-polarised, 6 steps) on 32 vCPUs, summing to 1.9 h.", "VASP, optB86b-vdW single point with band energies (16 atoms, 320 k-points, bands at 82 k-points): 5.2 min on 32 vCPUs (AMD EPYC).", "Together these used 156 vCPU-hours."]}}